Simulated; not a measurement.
{"material": "amorphous SiO₂/largely crystalline HfO₂ with an oxide layer of 50% Dy and 50% Zr, at 3.6×10¹⁴ cations/cm²", "family": "thinner and thicker dipole layers between amorphous silica and largely crystalline hafnia", "design": {"dopant": "Dy", "codopant": "Zr", "share": 50, "cations": 4}, "added_cations_1e14_per_cm2": {"Dy": 1.81, "Zr": 1.81}, "method": "Learned potentials made this structure. NEP89 quenched the two films, and PET-MAD relaxed them, and then, with every mass set to 25 u, melted the middle of the stack at 5000 K, held it at 3200 K for 4.5 ps, cooled it to 1400 K in 9 ps and then to 100 K, and relaxed it. r²SCAN in our DFT code at 500 eV (PAW, Γ point, dipole correction) then relaxed it for up to 12 steps, towards 0.12 eV/Å. Atoms tagged 0 stayed where the potentials put them, and those tagged 2 moved as one body. The undoped stacks' and crystalline oxides' values were calculated beforehand in our DFT code, with the same PAW files. A threshold shift is the vacuum step of a blank, which is the same stack with a layer of HfO₂, less this stack's. The learned potential is poor for open 4f shells, so it melted Y in place of Dy, and only the DFT relaxation tells the two apart. There Dy is trivalent, with its 4f electrons held in the core, so their levels are left out of the gap. The blank's layer has as many cations as this one. What HSE06 adds to the blank is taken from a blank with eight. No cell was tested for whether bonds still join the silica to the hafnia.", "check_against_measurements": "At this dose the method failed its check. With La, Al and Y, mean shifts from the blank were 0.165 V off, where predicting no shift gives 0.166, though the three came out in the measured order. From the stack with no layer, which wasn't the check's zero, they were 0.05 V off. The measured values were interpolated or scaled from other doses, and the other elements and quantities are unchecked at this one. Measured with Dy alone, in other stacks: about −0.25 V from a 1 nm cap, of which an unknown share reached the interface (Van Elshocht et al., Journal of Vacuum Science and Technology B 27, 209, 2009). No measured shift was compared for Zr.", "limits": "There is no silicon channel, gate metal or fixed charge, and the layer was put at the interface by hand. The potentials have no explicit long-range electrostatics. PET-MAD's energies favour large dipoles more than r²SCAN's do, so it probably exaggerates differences between layers. The slab's free faces can set its gap. The melt's height is fixed by an assumed volume for each oxide, which the added thickness mostly repeats.", "note": "This is one small glass. Its step scatters from glass to glass by 0.6 to 1.2 V, depending on the layer, so only the mean of many is a prediction. A state's shares are as our DFT code divides it among the atoms, and another division would give other shares.", "caution": "Some of these results are doubtful; see the notes after them.", "zero_of_the_shifts": "The blank only adds HfO₂ to HfO₂, which should shift nothing, yet its vacuum step lies 0.21 ± 0.05 V from that of the stack with no layer, for an unknown cause. So the zero of these shifts is unsure by about that much, and those from the blank were mostly more negative than the measured ones. This layer's mean shift is negative from the blank and positive from the stack with no layer, so the calculation doesn't show which way it moves a threshold.", "threshold_shift_of_all_cells_V": {"mean": -0.064, "standard_error": 0.065, "cells": 128, "mean_from_the_stack_with_no_layer": 0.15}, "r2SCAN": {"vacuum_step_hafnia_less_silica_eV": -1.941, "slab_gap_eV": 4.285, "highest_filled_state_shares": {"O": 0.95, "Si": 0.02, "Hf": 0.02, "Dy": 0.01, "Zr": 0.0}, "lowest_empty_state_shares": {"O": 0.39, "Si": 0.0, "Hf": 0.6, "Dy": 0.0, "Zr": 0.0}, "threshold_shift_V": 1.18, "largest_force_left_eV_per_angstrom": 0.102, "dopants": {"Dy": {"effective_coordination_number": 5.77, "oxygen_bond_angstrom": 2.305, "share_of_its_oxygens_on_Si": 0.3, "share_of_its_oxygens_on_Hf": 0.8}, "Zr": {"effective_coordination_number": 4.93, "oxygen_bond_angstrom": 2.051, "share_of_its_oxygens_on_Si": 0.3, "share_of_its_oxygens_on_Hf": 0.8}}, "Si_O_Si_bridges": 44, "oxygens_on_one_Si": 8, "O_O_bonds": 0}, "structure_from_the_learned_potentials": {"cell_angstrom": [10.5, 10.5, 28.0], "elements": "O Si O O O Si Si Si Si O O Si O O Si O O Si O O O Si O O O O O Si Si Si O O O O O Si O Si O Si O O O Si Si O O O Si Si O O Si O Si O O O O O O Si O O Si O O O O O O Si Hf O O Hf O Hf O Hf O O Hf O Hf O O O O O Hf Hf Hf O O Hf O O O Hf O Hf O Hf O O O O Hf Hf Hf Hf O Hf O O O Hf O O O O O Hf O Hf O O O O Hf O O O O Hf O O O O O Hf O O Dy O Zr O Dy O Zr O O O O", "tags": "00010110100001111010110111100011010001011100000110011110100001100101011122221121112222111111222122112222111122111222211221212211111221112122221111111111111", "positions_angstrom": [[9.705, 2.914, 5.491], [5.353, 4.503, 6.901], [2.316, 9.972, 6.015], [6.158, 3.56, 10.767], [0.91, 6.389, 7.831], [9.215, 5.943, 12.187], [5.727, 10.369, 11.825], [0.956, 6.766, 6.232], [1.618, 7.057, 11.9], [6.154, 0.969, 8.097], [7.594, 1.298, 5.929], [10.492, 2.656, 8.641], [0.578, 3.699, 7.545], [5.292, 10.048, 10.274], [4.88, 2.587, 11.106], [1.588, 7.301, 10.274], [1.284, 10.446, 10.916], [9.18, 1.547, 6.267], [8.335, 3.612, 16.92], [6.654, 5.392, 6.522], [1.195, 3.655, 11.889], [0.369, 0.352, 12.233], [1.204, 1.643, 9.019], [9.703, 9.674, 12.255], [6.514, 1.074, 18.653], [3.732, 3.543, 11.661], [9.185, 4.302, 12.284], [7.882, 5.614, 7.528], [3.874, 9.891, 6.552], [2.011, 6.292, 9.017], [8.277, 6.654, 13.251], [7.354, 0.091, 11.776], [5.508, 2.968, 6.384], [6.264, 6.41, 18.19], [10.183, 0.298, 5.918], [0.75, 9.684, 6.481], [4.953, 0.424, 5.849], [7.771, 7.08, 9.839], [9.308, 1.839, 7.866], [2.48, 4.47, 11.334], [9.478, 0.019, 9.829], [5.176, 9.24, 12.845], [0.666, 5.363, 5.409], [6.073, 1.426, 6.531], [3.725, 6.947, 6.714], [9.153, 5.271, 6.683], [5.13, 4.514, 8.522], [2.231, 4.842, 9.747], [10.161, 3.267, 11.527], [10.303, 4.247, 6.224], [4.221, 5.457, 6.257], [9.916, 3.388, 9.939], [0.592, 0.141, 9.438], [7.842, 8.573, 10.399], [6.314, 4.69, 9.629], [3.804, 10.355, 8.116], [9.992, 1.73, 11.972], [2.442, 7.147, 5.778], [4.506, 8.368, 6.477], [0.769, 9.697, 8.114], [0.193, 8.203, 6.015], [8.158, 2.556, 15.578], [5.192, 1.391, 12.151], [7.91, 7.113, 8.178], [4.909, 0.551, 9.066], [2.722, 5.871, 12.109], [7.689, 4.542, 8.749], [4.352, 1.915, 9.727], [3.37, 6.848, 8.311], [1.17, 0.693, 13.588], [8.96, 6.302, 10.612], [8.592, 9.852, 11.042], [1.105, 6.498, 22.153], [1.096, 2.496, 20.585], [1.104, 5.022, 20.769], [4.602, 1.244, 22.165], [4.361, 4.15, 16.86], [1.53, 8.271, 14.899], [2.854, 5.348, 22.585], [1.141, 2.352, 18.471], [6.381, 9.547, 15.197], [2.952, 6.411, 18.13], [6.352, 3.908, 21.059], [6.354, 0.096, 22.591], [1.101, 1.241, 22.164], [8.1, 10.275, 20.77], [9.853, 1.156, 18.386], [2.798, 1.169, 18.645], [9.946, 8.913, 18.823], [0.988, 3.716, 16.93], [4.541, 2.602, 18.375], [4.618, 7.502, 18.528], [8.103, 6.497, 22.155], [4.599, 7.745, 20.577], [1.102, 10.276, 20.763], [2.63, 5.107, 16.253], [2.851, 2.538, 22.539], [8.098, 2.498, 20.579], [0.831, 6.331, 16.626], [6.309, 10.225, 17.162], [6.355, 7.788, 22.533], [8.102, 1.246, 22.163], [4.604, 10.273, 20.776], [2.852, 3.906, 21.063], [1.282, 8.964, 17.047], [9.864, 3.678, 18.975], [2.899, 8.903, 18.937], [4.636, 1.006, 16.933], [6.352, 9.159, 21.061], [9.852, 9.162, 21.049], [4.785, 8.476, 14.68], [2.998, 10.237, 17.243], [6.889, 3.25, 14.952], [4.603, 6.492, 22.16], [2.846, 7.79, 22.53], [9.845, 2.542, 22.541], [8.098, 7.747, 20.57], [9.953, 10.027, 17.091], [10.074, 8.963, 15.237], [9.854, 5.353, 22.583], [4.602, 5.021, 20.77], [2.273, 3.796, 14.772], [9.853, 7.793, 22.52], [1.185, 7.491, 18.452], [4.599, 2.494, 20.58], [2.851, 9.159, 21.055], [7.999, 1.137, 16.447], [9.85, 6.402, 18.796], [8.115, 9.034, 17.081], [2.817, 3.62, 18.968], [8.021, 7.502, 18.434], [9.854, 0.098, 22.581], [6.353, 5.346, 22.583], [8.366, 6.332, 16.621], [5.918, 6.873, 15.099], [8.062, 2.289, 18.533], [2.848, 0.096, 22.584], [6.352, 8.884, 18.914], [8.102, 5.025, 20.768], [1.105, 7.747, 20.566], [6.35, 2.539, 22.534], [9.851, 3.91, 21.064], [6.335, 3.592, 18.866], [9.624, 2.571, 14.89], [8.032, 7.95, 14.908], [0.238, 6.423, 12.471], [1.081, 2.247, 14.914], [2.997, 6.848, 15.216], [6.368, 5.015, 16.25], [3.003, 9.571, 15.175], [9.869, 5.036, 17.346], [6.393, 6.235, 10.18], [1.242, 1.015, 16.566], [1.892, 8.265, 12.932], [4.639, 8.841, 16.985]]}, "structure_after_r2SCAN": {"cell_angstrom": [10.5, 10.5, 28.0], "elements": "O Si O O O Si Si Si Si O O Si O O Si O O Si O O O Si O O O O O Si Si Si O O O O O Si O Si O Si O O O Si Si O O O Si Si O O Si O Si O O O O O O Si O O Si O O O O O O Si Hf O O Hf O Hf O Hf O O Hf O Hf O O O O O Hf Hf Hf O O Hf O O O Hf O Hf O Hf O O O O Hf Hf Hf Hf O Hf O O O Hf O O O O O Hf O Hf O O O O Hf O O O O Hf O O O O O Hf O O Dy O Zr O Dy O Zr O O O O", "tags": "00010110100001111010110111100011010001011100000110011110100001100101011122221121112222111111222122112222111122111222211221212211111221112122221111111111111", "positions_angstrom": [[9.705, 2.914, 5.491], [5.353, 4.503, 6.901], [2.316, 9.972, 6.015], [6.18, 3.565, 10.752], [0.91, 6.389, 7.831], [9.315, 5.973, 12.112], [5.884, 10.439, 11.727], [0.956, 6.766, 6.232], [1.706, 7.087, 11.837], [6.154, 0.969, 8.097], [7.594, 1.298, 5.929], [10.492, 2.656, 8.641], [0.578, 3.699, 7.545], [5.372, 10.055, 10.23], [4.915, 2.592, 11.083], [1.613, 7.333, 10.229], [1.341, 10.403, 10.874], [9.18, 1.547, 6.267], [9.068, 4.004, 16.562], [6.654, 5.392, 6.522], [1.272, 3.643, 11.995], [0.486, 0.377, 12.199], [1.204, 1.643, 9.019], [9.758, 9.711, 12.292], [7.172, 1.52, 18.247], [3.76, 3.537, 11.641], [9.25, 4.34, 12.252], [7.882, 5.614, 7.528], [3.874, 9.891, 6.552], [2.011, 6.292, 9.017], [8.414, 6.751, 13.152], [7.48, 0.259, 11.633], [5.508, 2.968, 6.384], [6.992, 6.803, 17.959], [10.183, 0.298, 5.918], [0.75, 9.684, 6.481], [4.953, 0.424, 5.849], [7.816, 7.089, 9.838], [9.308, 1.839, 7.866], [2.523, 4.484, 11.332], [9.541, 0.022, 9.811], [5.494, 9.221, 12.679], [0.666, 5.363, 5.409], [6.073, 1.426, 6.531], [3.725, 6.947, 6.714], [9.153, 5.271, 6.683], [5.13, 4.514, 8.522], [2.198, 4.837, 9.76], [10.222, 3.271, 11.551], [10.303, 4.247, 6.224], [4.221, 5.457, 6.257], [10.001, 3.41, 9.962], [0.642, 0.136, 9.419], [7.913, 8.568, 10.458], [6.322, 4.705, 9.625], [3.804, 10.355, 8.116], [10.056, 1.72, 11.945], [2.442, 7.147, 5.778], [4.506, 8.368, 6.477], [0.769, 9.697, 8.114], [0.193, 8.203, 6.015], [8.838, 2.943, 15.236], [5.252, 1.402, 12.127], [7.91, 7.113, 8.178], [4.909, 0.551, 9.066], [2.808, 5.9, 12.054], [7.689, 4.542, 8.749], [4.344, 1.905, 9.732], [3.37, 6.848, 8.311], [1.462, 0.823, 13.396], [9.048, 6.303, 10.536], [8.675, 9.88, 11.016], [1.811, 6.919, 21.787], [1.803, 2.917, 20.219], [1.811, 5.442, 20.404], [5.309, 1.665, 21.8], [5.075, 4.495, 16.519], [2.076, 8.491, 14.762], [3.561, 5.768, 22.22], [1.829, 2.78, 18.098], [6.983, 9.887, 14.846], [3.645, 6.817, 17.779], [7.058, 4.328, 20.693], [7.061, 0.517, 22.226], [1.807, 1.662, 21.799], [8.807, 10.696, 20.405], [10.541, 1.577, 18.06], [3.461, 1.577, 18.293], [10.565, 9.324, 18.497], [1.696, 4.178, 16.58], [5.25, 2.968, 18.01], [5.338, 7.883, 18.19], [8.809, 6.918, 21.79], [5.306, 8.166, 20.212], [1.809, 10.697, 20.398], [3.361, 5.39, 15.89], [3.558, 2.959, 22.174], [8.804, 2.918, 20.214], [1.543, 6.794, 16.188], [6.966, 10.619, 16.769], [7.062, 8.208, 22.167], [8.808, 1.667, 21.798], [5.31, 10.693, 20.411], [3.559, 4.326, 20.698], [1.906, 9.394, 16.792], [10.567, 4.11, 18.608], [3.597, 9.305, 18.594], [5.283, 1.394, 16.566], [7.059, 9.58, 20.695], [10.558, 9.583, 20.684], [5.318, 8.66, 14.564], [3.644, 10.643, 16.892], [7.522, 3.59, 14.675], [5.31, 6.913, 21.795], [3.553, 8.211, 22.165], [10.551, 2.962, 22.176], [8.805, 8.168, 20.205], [10.577, 10.435, 16.769], [10.671, 9.273, 15.005], [10.56, 5.773, 22.218], [5.308, 5.442, 20.404], [3.021, 4.05, 14.443], [10.559, 8.213, 22.155], [1.912, 7.888, 18.13], [5.306, 2.914, 20.214], [3.558, 9.579, 20.69], [8.724, 1.513, 16.091], [10.606, 6.81, 18.436], [8.753, 9.441, 16.736], [3.522, 4.03, 18.598], [8.733, 7.92, 18.088], [10.56, 0.518, 22.215], [7.059, 5.767, 22.218], [9.074, 6.744, 16.313], [6.566, 7.222, 15.097], [8.756, 2.697, 18.176], [3.554, 0.516, 22.218], [7.028, 9.307, 18.557], [8.808, 5.445, 20.402], [1.811, 8.167, 20.201], [7.056, 2.959, 22.169], [10.557, 4.33, 20.699], [7.05, 4.025, 18.476], [10.302, 3.001, 14.546], [8.628, 8.365, 14.55], [0.347, 6.424, 12.407], [1.725, 2.563, 14.475], [3.744, 7.141, 14.885], [7.106, 5.354, 16.024], [3.554, 9.835, 14.902], [10.579, 5.466, 16.971], [6.444, 6.239, 10.201], [1.903, 1.449, 16.205], [2.022, 8.328, 12.796], [5.288, 9.256, 16.683]]}, "notes_on_the_results": {"known_limit": "Where our DFT code holds a lanthanide's 4f shell in the core, it uses pslibrary's PAW files with an added f projector. That projector was set by agreement with VASP, so a repeat in VASP isn't wholly independent. "}, "run_times": ["melt and quench of 2 cells with the learned potential PET-MAD, 64 runs (155 atoms): 1,913 to 5,503 s each on 4 vCPUs (AMD EPYC, Intel Xeon).", "r²SCAN relaxation in our DFT code, 128 runs (155 atoms): 96 to 713 s each on 16 vCPUs (AMD EPYC, Intel Xeon).", "HSE06 single point in our DFT code, 4 runs (155 atoms): 552 to 812 s each on 16 vCPUs (AMD EPYC)."]}